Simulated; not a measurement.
{"formula": "Ba8AgIn2", "space_group": "C2/m", "property": "magnetic ground state among collinear orders", "method": {"name": "r²SCAN", "program": "dft", "known_error": "On metals with no moment on V to Ni or in an f shell in our tests, it told rightly whether a magnet has a net moment or is an antiferromagnet in 4 of 7, gave moments to 7 of 18 that have no magnetic order, and made weak magnets' moments several times too large. Its competing phases and elements may have used any of our builds. Put on one zero, their energies agreed within 0.13 meV per atom in nine of ten, but about one magnetic run in fifty ended in another state."}, "notes": ["The moments are spins alone, and a site's is that within a sphere whose radius is about 0.4 of its atom's shortest bond.", "A label such as Ba1 counts that element's sites, in the structure's order."], "caution": "Some of these results are doubtful; see the notes after them.", "structure": {"cell": {"a": 21.34, "b": 6.003, "c": 8.318, "beta": 107.3}, "sites": [["Ba", "4i", 0.0997, 0, 0.438], ["Ba", "4i", 0.1613, 0, 0.9597], ["Ba", "4i", 0.2935, 0, 0.7006], ["Ba", "4i", 0.4705, 0, 0.2068], ["Ag", "2a", 0, 0, 0], ["In", "4i", 0.3155, 0, 0.2943]], "relaxed_in": "r²SCAN", "starting_structure": "a calculated one from the Alexandria database"}, "values": {"magnetic_order": "antiferromagnetic", "kind_of_order_is_decided_in_this_method": true, "net_moment_μB_per_formula_unit": 0.0, "site_moments_μB": {"Ba1": [0.04, -0.04], "Ba3": [0.06, -0.06]}, "list_of_orders": [{"order": "the ground state's order", "energy_meV_per_magnetic_atom": -8.8}, {"order": "parallel spins", "energy_meV_per_magnetic_atom": 0}, {"order": "no moments", "energy_meV_per_magnetic_atom": 3.0}]}, "ground_state": {"method": "r²SCAN", "program": "dft", "energy_above_hull_meV_per_atom": 16}, "notes_on_the_results": {"notes": ["By their coarse meshes of k-points, the list's energies can be several meV off.", "Spins are opposed in all of the Ba4–Ba4 pairs at 4.00 Å and in all of the Ba1–Ba3 pairs at 4.06 Å. Only some starts reach its moments, and DFT often gives such a metal moments that the real one lacks, so this one's may not be real.", "This is the lowest state found from seven collinear starts. The list's distances and energies, per magnetic atom, are from rougher runs with fewer k-points, on the structure relaxed from parallel spins. With the two compared states relaxed and with the full k-points, this state lies 9.7 meV per magnetic atom below parallel spins. Most of the moment lies outside the spheres of the atoms that count as magnetic, so these energies aren't couplings between those atoms' spins. The atoms that count as magnetic here are 3/4 of the Ba."]}}